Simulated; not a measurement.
{"formula": "PtSi", "space_group": "Pnma", "property": "dilute substitutional solute", "of": {"solute": "Ba"}, "method": {"name": "r²SCAN supercell, relaxed in a fixed cell and corrected for its strain", "program": "dft", "known_error": "In pure non-magnetic metals, plain r²SCAN missed 22 measured heats of solution by 0.13 eV on average and up to 0.5, 32 changes of volume by 0.6 Å³ and up to 3.8, with transition metals' the worst, and 18 bindings with a vacancy by 0.07 eV and up to 0.2, and all three heats at saturation were 0.3 to 0.7 eV too high; no compound was checked."}, "notes": ["One atom of Ba took the place of one of Si or Pt in a supercell of 64 atoms that repeats every 10.9 Å, and the atoms were relaxed in the fixed cell. Each of two unlike sites was calculated.", "No site between the atoms was calculated. Each relaxation kept its starting symmetry, so a lower form with less would have been missed. Zero-point motion and the entropy of vibrations are left out.", "The values leave out spin–orbit coupling."], "structure": {"cell": {"a": 5.616, "b": 3.61, "c": 5.95}, "sites": [["Pt", "4c", 0.0069, 0.25, 0.1938], ["Si", "4c", 0.3223, 0.25, 0.9176]], "relaxed_in": "r²SCAN", "starting_structure": "a measured one from the Crystallography Open Database"}, "values": {"replaces": "Si", "heat_of_solution_from_its_element_eV": 2.81, "chemical_potential_of_the_replaced_atom_for_that_heat_from_its_element_eV": -0.44, "heat_of_solution_at_saturation_eV": 5.23, "change_of_volume_Å3_per_solute_atom": 23.1}, "ground_state": {"method": "r²SCAN", "program": "dft", "energy_above_hull_meV_per_atom": 0, "magnetic_order": "none"}, "notes_on_the_results": {"notes": ["Its heat of solution on Si is 2.81 eV, counted from bcc Ba (space group Im-3m). That is for the growth of the host that favours the solute most, with a chemical potential, counted from the element at 0 K, of −0.44 eV for Si, in equilibrium with solid Pt₆Si₅ from the Materials Project. It would be 4.82 eV on Pt, in the growth that favours each. At saturation the heat on Si is 5.23 eV, with chemical potentials, counted from the elements at 0 K, of −2.42 eV for Ba and −0.44 eV for Si, in equilibrium with solid Pt₆Si₅ from the Materials Project and solid BaPt₂Si₂ (structure by analogy). The higher that is, the less dissolves.", "Relaxing moves the nearest atoms: 6 Pt by 0.09 to 0.56 Å outwards; 2 Si by 0.12 Å outwards on average. By the cell's stress and the host's bulk modulus, each atom of Ba would swell the crystal by 23.1 Å³, or 153% of a mean atom's volume. For the fixed cell's strain, 0.24 eV has been taken off its energy there. For so large a misfit, larger cells changed the heats by up to 0.2 eV in our tests. No moment was put on the solute."]}, "run_times": {"this_property": ["Choice of a supercell: 3 s on 16 vCPUs (Intel Xeon).", "r²SCAN single point, 3 runs (8 atoms, 1,152 k-points): 19 to 21 s each on 4 vCPUs (AMD EPYC), summing to 59 s.", "r²SCAN single point, 4 runs (64 atoms): from 59 s (16 k-points, spin-polarised) to 2.9 min (144 k-points) on 16 vCPUs (AMD EPYC), summing to 7.7 min.", "r²SCAN relaxation in a fixed cell, 4 runs (64 atoms, 16 k-points): from 37 s (5 steps) to 1.7 min (12 steps) on 16 vCPUs (AMD EPYC), summing to 4.4 min.", "Together these used 3.3 vCPU-hours.", "Its runs, timed or not, include those on the perfect crystal, but not any shared ones behind its elements' energies and its competing phases."]}}